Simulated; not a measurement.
{"formula": "BaWO4", "space_group": "I4_1/a", "property": "the optical frequencies, with the atoms that move in each", "method": {"name": "lattice dynamics at Γ, starting from the crystal as relaxed in LAK", "program": "VASP 6.6.1", "run_in": "LAK", "as_run": ["VASP calculated the vibrations at Γ from displacements in LAK, for the relaxed crystal."], "in_general": "The harmonic frequencies at the zone centre of the primitive cell are calculated in the ground state's own method and magnetic order, for a metal or an insulator. They leave out the longitudinal shift, anharmonicity and the rest of the zone, so they can't show that a crystal is stable. Against 15 or more crystals' measurements, r²SCAN's and HSE06's highest frequency was typically 2 or 3% off, more if soft. Our DFT code gives the force constants, or VASP the forces on displaced atoms, from which our own scripts take them. The scripts impose the crystal's symmetry and the acoustic sum rule, and find the modes."}, "notes": ["VASP calculated the vibrations at Γ from displacements in LAK, for the relaxed crystal."], "structure": {"origin_choice": 2, "cell": {"a": 5.675, "c": 12.757}, "sites": [["Ba", "4a", 0, 0.25, 0.125], ["W", "4b", 0, 0.25, 0.625], ["O", "16f", 0.125, 0.0201, 0.7033]], "relaxed_in": "LAK", "starting_structure": "a calculated one from the Materials Project"}, "values": {"lowest_optical_vibration_at_Γ_in_cm⁻¹": 66, "highest_vibration_at_Γ_without_the_longitudinal_shift_in_cm⁻¹": 939}, "notes_on_the_results": {"notes": ["Optical vibrations at Γ in cm⁻¹, each with the element that has the largest share of its kinetic energy: 66 (71% W), 81 (×2, 43% W), 104 (×2, 57% Ba), 106 (×2, 50% O), 118 (63% Ba), 136 (86% Ba), 140 (×2, 57% O), 158 (100% O), 196 (×2, 88% O), 205 (100% O), 273 (90% O), 306 (×2, 88% O), 333 (99% O), 334 (100% O), 350 (95% O), 354 (×2, 93% O), 379 (98% O), 387 (100% O), 798 (×2, 88% O), 804 (89% O), 810 (×2, 88% O), 833 (87% O), 938 (100% O), 939 (100% O). In a polar crystal these are the transverse frequencies.", "Each element's frequency in cm⁻¹, if one of its atoms moved in every primitive cell, all in step, with the other atoms held, as a root mean square over sites and directions: Ba 106, W 306 and O 520. The root mean square of all the frequencies at Γ, with the three acoustic ones as zero, is 445 cm⁻¹."]}, "run_times": {"this_calculation": ["VASP, LAK forces in one displaced cell for Γ phonons, 10 runs (12 atoms, 4×4×4 k-mesh): 1.8 to 2.7 min each on 16 vCPUs, summing to 23 min."]}}